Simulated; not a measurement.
{"formula": "Na2BiInS4", "space_group": "P2/m", "property": "relaxed structure and formation energy", "method": {"name": "r²SCAN", "program": "dft", "known_error": "On compounds other than oxides and halides in our tests, it missed measured formation enthalpies by 0.06 eV per atom and volumes by 1.6% on average. Its competing phases and elements may have used any of our builds. Put on one zero, their energies agreed within 0.13 meV per atom in nine of ten, but about one magnetic run in fifty ended in another state."}, "notes": ["A learned potential took the relaxation's first steps, and DFT finished it. No distortion of lower symmetry was looked for, except any that an order of spins or orbitals brings, so the crystal may be unstable against one.", "The values with spin–orbit coupling rest on a further run, with no atom moved. All the others leave it out. In our tests on four compounds of Pb, formation energies lay 0.12 eV per atom below measured enthalpies on average without the coupling, and 0.03 below with it.", "The hull is built from a list of measured and predicted phases of these elements, in the same method. Most of those were relaxed by a learned potential and then loosely by DFT, which in a few left the potential's cell as it was.", "Without spin–orbit coupling, which lowers free atoms of Tl, Pb, Bi and Po, the cohesive energy is too high.", "A label such as Na1 counts that element's sites, in the structure's order.", "Our list of phases has no other structure of this formula, so none was compared."], "caution": "Some of these results are doubtful; see the notes after them.", "structure": {"cell": {"a": 6.843, "b": 3.931, "c": 7.07, "beta": 108.7}, "sites": [["Na", "1a", 0, 0, 0], ["Na", "1e", 0.5, 0.5, 0], ["Bi", "1f", 0, 0.5, 0.5], ["In", "1g", 0.5, 0, 0.5], ["S", "2m", 0.2602, 0, 0.7335], ["S", "2n", 0.2728, 0.5, 0.2759]], "relaxed_in": "r²SCAN", "before_relaxation": {"source": "a calculated one from the Alexandria database", "space_group": "P2/m", "cell": {"a": 6.886, "b": 3.96, "c": 7.139, "beta": 108.67}, "sites": [["Na", "1a", 0, 0, 0], ["Na", "1e", 0.5, 0.5, 0], ["Bi", "1f", 0, 0.5, 0.5], ["In", "1g", 0.5, 0, 0.5], ["S", "2m", 0.2591, 0, 0.7326], ["S", "2n", 0.2726, 0.5, 0.2766]]}}, "values": {"formation_energy_eV_per_atom": -0.974, "energy_above_hull_meV_per_atom": 18, "cohesive_energy_eV_per_atom": 3.31, "band_gap_eV": 1.54, "gap_is_direct": false, "least_direct_gap_eV": 2.31, "density_g_per_cm3": 4.59, "volume_Å3_per_atom": 22.52, "magnetic_order": "none", "formation_energy_with_spin_orbit_eV_per_atom": -0.928, "band_gap_with_spin_orbit_eV": 1.51, "least_direct_gap_with_spin_orbit_eV": 1.95, "dimensions_of_bonding": 3, "is_polar": false, "nearest_neighbours_Å": {"In–S": 2.67, "Bi–S": 2.81, "Na–S": 2.85}, "neighbours": {"Na1": "6 S (4 at 2.97 and 2 at 2.98 Å) [NaS₆ octahedron, angles 83 to 97°]", "Na2": "6 S (4 at 2.85 and 2 at 2.86 Å) [NaS₆ octahedron, angles 83 to 97°]", "Bi": "6 S at 2.81 Å [BiS₆ octahedron, angles 85 to 95°]", "In": "6 S (2 at 2.67 and 4 at 2.69 Å) [InS₆ octahedron, angles 86 to 94°]", "S1": "1 In at 2.67 Å, 2 Bi at 2.81 Å and 3 Na (2 at 2.85 and 1 at 2.98 Å)", "S2": "2 In at 2.69 Å, 1 Bi at 2.81 Å and 3 Na (1 at 2.86 and 2 at 2.97 Å)"}, "shortest_distances_of_other_pairs_Å": {"Na–Na": 3.93, "Bi–Bi": 3.93, "In–In": 3.93, "Bi–In": 3.95}, "lowest_mixture_of_other_formulas": [{"formula": "NaBiS2", "space_group": "R-3m", "share_of_atoms": 0.5, "formation_energy_eV_per_atom": -0.878, "structure_is_from": "the Materials Project"}, {"formula": "NaInS2", "space_group": "R-3m", "share_of_atoms": 0.5, "formation_energy_eV_per_atom": -1.107, "structure_is_from": "the Materials Project"}], "energy_above_that_mixture_meV_per_atom": 18}, "notes_on_the_results": {"notes": ["Through its 6 S, Na1 shares edges with 6 Na, 4 Bi and 2 In, and corners with 6 In. Through its 6 S, Na2 shares edges with 6 Na, 2 Bi and 4 In, and corners with 6 Bi. Through its 6 S, Bi shares edges with 6 Na, 2 Bi and 4 In, and corners with 6 Na. Through its 6 S, In shares edges with 6 Na, 4 Bi and 2 In, and corners with 6 Na.", "The formation energy is relative to bcc Na, rhombohedral Bi, tetragonal In and orthorhombic S₈.", "No moments survive from a start with parallel spins.", "The band gap is indirect, from a point near k = (0.49, 0.12, −0.01) to Γ. The least direct gap lies at the zone-boundary point k = (0.5, 0, 0). Here k is in the reciprocal axes of the conventional cell.", "Spin–orbit coupling narrows the gap in r²SCAN little, if at all. In our tests on such compounds of Pb, Bi or Po, that gap was typically 20 to 30% narrower than HSE06's, which may itself be too wide."]}, "run_times": {"relaxation_and_ground_state": ["The learned potential PET-MAD, first guess at the structure, which DFT may not use (8 atoms): 11 s on 4 vCPUs (AMD EPYC).", "r²SCAN single point, 3 runs (8 atoms): from 5 s (32 k-points) to 16 s (240 k-points) on 4 vCPUs (Intel Xeon), summing to 31 s.", "r²SCAN relaxation (8 atoms, 54 k-points, 5 steps): 7 s on 4 vCPUs (AMD EPYC).", "r²SCAN single point with band energies, 3 runs (8 atoms, 54 k-points): from 3 s (bands at 15 k-points) to 11 s (bands at 128 k-points) on 4 vCPUs, summing to 18 s.", "r²SCAN+SOC single point with band energies (8 atoms, 32 k-points, bands at 13 k-points): 12 s on 4 vCPUs (Intel Xeon).", "Together these used 5.3 vCPU-minutes."]}}